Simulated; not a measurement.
{"formula": "LaNiRuSi2", "space_group": "I-4m2", "property": "relaxed structure and formation energy", "method": {"name": "r²SCAN", "program": "dft", "known_error": "On alloys and other crystals with few anions or none in our tests, it missed measured formation enthalpies by 0.05 eV per atom and volumes by 1.5% on average. Its competing phases and elements may have used any of our builds. Put on one zero, their energies agreed within 0.13 meV per atom in nine of ten, but about one magnetic run in fifty ended in another state."}, "notes": ["A learned potential took the relaxation's first steps, and DFT finished it. No distortion of lower symmetry was looked for, except any that an order of spins or orbitals brings, so the crystal may be unstable against one.", "The hull is built from a list of measured and predicted phases of these elements, in the same method. Most of those were relaxed by a learned potential and then loosely by DFT, which in a few left the potential's cell as it was.", "In our tests the cohesive energies of 22 transition metals missed by 0.4 eV per atom on average, and a compound carries its elements' errors in proportion.", "The states at the Fermi level are averaged over about 0.1 eV.", "Our list of phases has no other structure of this formula, so none was compared."], "values": {"formation_energy_eV_per_atom": -0.824, "energy_above_hull_meV_per_atom": 36, "cohesive_energy_eV_per_atom": 5.67, "band_gap_eV": 0.0, "states_at_fermi_level_per_eV_per_atom": 0.45, "unenhanced_sommerfeld_coefficient_mJ_per_K2_per_mol_of_atoms": 1.05, "density_g_per_cm3": 6.91, "volume_Å3_per_atom": 17.06, "magnetic_order": "none", "dimensions_of_bonding": 3, "is_polar": false, "nearest_neighbours_Å": {"Ni–Si": 2.36, "Ru–Si": 2.36, "La–Si": 3.18}, "neighbours": {"La": "8 Si at 3.18 Å, 4 Ni at 3.31 Å, 4 Ru at 3.31 Å and 4 La at 4.04 Å [2 more Si at 3.84 Å]", "Ni": "4 Si at 2.36 Å, 4 Ru at 2.85 Å and 4 La at 3.31 Å", "Ru": "4 Si at 2.36 Å, 4 Ni at 2.85 Å and 4 La at 3.31 Å", "Si": "2 Ni at 2.36 Å, 2 Ru at 2.36 Å, 1 Si at 2.80 Å and 4 La at 3.18 Å"}, "lowest_mixture_of_other_formulas": [{"formula": "LaRu2Si2", "space_group": "I4/mmm", "share_of_atoms": 0.5, "formation_energy_eV_per_atom": -0.944, "structure_is_from": "the Materials Project"}, {"formula": "LaNi2Si2", "space_group": "I4/mmm", "share_of_atoms": 0.5, "formation_energy_eV_per_atom": -0.778, "structure_is_from": "the Materials Project"}], "energy_above_that_mixture_meV_per_atom": 36}, "structure": {"cell": {"a": 4.035, "c": 10.475}, "sites": [["La", "2a", 0, 0, 0], ["Ni", "2c", 0, 0.5, 0.25], ["Ru", "2d", 0, 0.5, 0.75], ["Si", "4e", 0, 0, 0.3661]], "relaxed_in": "r²SCAN", "before_relaxation": {"source": "a calculated one from the Alexandria database", "space_group": "I-4m2", "cell": {"a": 4.054, "c": 10.444}, "sites": [["La", "2a", 0, 0, 0], ["Ni", "2c", 0, 0.5, 0.25], ["Ru", "2d", 0, 0.5, 0.75], ["Si", "4e", 0, 0, 0.369]]}}, "notes_on_the_results": {"notes": ["The formation energy is relative to double hcp La, ferromagnetic fcc Ni, hcp Ru and diamond Si.", "No lower state came from starting with parallel or opposed spins."]}, "run_times": {"relaxation_and_ground_state": ["The learned potential PET-OMat, first guess at the structure, which DFT may not use (5 atoms): 7 s on 4 vCPUs (AMD EPYC).", "r²SCAN single point, 10 runs: from 7 s (5 atoms, 392 k-points, light settings) to 28 s (10 atoms, 200 k-points, spin-polarised, light settings) on 4 vCPUs (AMD EPYC), summing to 2.2 min.", "r²SCAN single point (10 atoms, 288 k-points, spin-polarised, light settings): 16 s on 16 vCPUs (AMD EPYC).", "r²SCAN relaxation (5 atoms, 512 k-points, 5 steps): 17 s on 4 vCPUs (AMD EPYC).", "r²SCAN single point with band energies (5 atoms, 512 k-points, bands at 210 k-points): 20 s on 4 vCPUs (AMD EPYC).", "Together these used 16 vCPU-minutes."]}}